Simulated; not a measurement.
{"formula": "BiWO2", "space_group": "R-3m", "property": "magnetic ground state among collinear orders", "method": {"name": "r²SCAN+U (U = 3 eV on W)", "program": "dft", "known_error": "On oxides and halides with a U in our tests, it told rightly whether a magnet has a net moment or is an antiferromagnet in 158 of 184, missed measured ordered moments by 0.3 μB on average, and gave an order to 10 of 11 that really have none. Its competing phases and elements may have used one too. Put on one zero, their energies agreed within 0.13 meV per atom in nine of ten, but about one magnetic run in fifty ended in another state."}, "notes": ["The moments are spins alone, and a site's is that within a sphere whose radius is about 0.4 of its atom's shortest bond. That holds only a third to three quarters of a 4d or 5d ion's spin.", "The values with spin–orbit coupling rest on a further run, with no atom moved and the spins started along c. All the others leave it out.", "The magnetic orders were compared without spin–orbit coupling, which is strong on W, and can change which is lowest."], "caution": "Some of these results are doubtful; see the notes after them.", "values": {"magnetic_order": "antiferromagnetic", "kind_of_order_is_decided_in_this_method": false, "net_moment_μB_per_formula_unit": 0.0, "site_moments_μB": {"W": [1.53, -1.53], "O": [0.05, -0.05, 0.02, -0.02]}, "with_spin_orbit": {"sizes_of_spin_moments_μB": {"W": 1.51}}, "without_it_on_the_same_k_points": {"sizes_of_spin_moments_μB": {"W": 1.53}}, "list_of_orders": [{"order": "parallel spins", "energy_meV_per_magnetic_atom": 0}, {"order": "spins opposed in none of the W–W pairs at 3.40 Å, none at 5.89 Å and all at 6.87 Å", "energy_meV_per_magnetic_atom": 1.1}, {"order": "the ground state's order (spins opposed in 1/3 of the W–W pairs at 3.40 Å, 2/3 at 5.89 Å and 1/3 at 6.87 Å)", "energy_meV_per_magnetic_atom": 4.7}, {"order": "spins opposed in 1/3 of the W–W pairs at 3.40 Å, 2/3 at 5.89 Å and 1/6 at 6.87 Å", "energy_meV_per_magnetic_atom": 7.1}]}, "structure": {"cell": {"a": 3.384, "c": 19.896}, "sites": [["Bi", "3a", 0, 0, 0], ["W", "3b", 0, 0, 0.5], ["O", "6c", 0, 0, 0.1203]], "relaxed_in": "r²SCAN+U (U = 3 eV on W)", "starting_structure": "a calculated one from the Alexandria database"}, "ground_state": {"method": "r²SCAN+U", "program": "dft", "energy_above_hull_meV_per_atom": 305}, "notes_on_the_results": {"notes": ["By their coarse meshes of k-points, the list's energies can be several meV off.", "The magnetic order is undecided, since the lowest states are too close to rank with confidence. One of them has a net moment of 2.9 μB per formula unit, and the values are for another. Spins are opposed in 1/3 of the W–W pairs at 3.38 Å. The spins form (012) layers 2.8 Å apart, two up and two down.", "This is the lowest state found from eight collinear starts. The list's distances and energies, per W, are from rougher runs with fewer k-points, on the structure relaxed from parallel spins. With the two compared states relaxed and with the full k-points, this state lies 0.9 meV per W below parallel spins. The list leaves out further states, from +17.9 up.", "In its magnetic order, a distortion strains the crystal by up to 0.5% and shifts atoms by up to 0.02 Å, which is averaged out in the structure that is given.", "The electrons with a U may settle in several states, and this is the lowest that a search found in this cell.", "The crystal comes out as a metal with its U, which suits insulators: a U favours moments, and an order of charges or orbitals that would open a gap can be missed.", "Spin–orbit coupling takes the ground state's density of states at the Fermi level from 0.13 to 0.17 per eV per atom.", "A U works against bonds between atoms of Mo or W, and favours moments in their place: in our tests with r²SCAN, it removed the pairs of MoO₂'s measured structure, and took the real La₂Mo₂O₇ from 9 to 67 meV per atom above the hull. Here such atoms have moments and lie near enough to bond, so those moments, the structure and any gap may be false, and the crystal may seem more stable than it is."]}}